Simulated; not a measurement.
{"material": "amorphous Y₂O₃", "defect": "Cl in place of O", "method": "These results are calculated by density functional theory, in the hybrid HSE06 unless a key names another functional. The film is modelled by 6 periodic cells, with no surface, which were chosen from 12 for a low energy and a wide gap. First the learned potential PET-MAD-S 1.6 quenched them from the melt at about 600 K/ps, with springs to keep hot anions from pairing. r²SCAN then aged each by keeping whichever of over 100 local disturbances lowered it, and r²SCAN+rVV10 relaxed it to zero stress. Plain r²SCAN then relaxed its atoms once more. Each site is a random O atom of a cell. The film only relaxes about the defect, and isn't melted or annealed with it, so an impurity that was there during growth may be bonded otherwise. Our plane-wave PAW DFT code relaxed each charge at fixed volume and spin, first in r²SCAN (500 eV) from distorted starts and from the neighbouring charges' structures, and then in HSE06 (450 eV) from the best of those, at the k-point (¼, ¼, ¼), with Γ too for the band edges. Spin–orbit coupling and zero-point motion are left out. Charged cells have Kumagai and Oba's correction, and vertical levels that of Gake et al., both in our own code, with the film's dielectric constants from perturbation theory in r²SCAN, at Γ in one to three of its cells.", "known_error": "In our tests, mostly on vacancies, H and main-group guests in oxides and nitrides, a site's thermodynamic level in HSE06 moved by 0.05 eV in VASP at the same structures (root mean square), by 0.2 in a cell four times as large, and by 0.2 with 60% more starts, which moved a mean of six sites by 0.1. Most hardly moved, and a few by 1 eV or more. Those starts moved HSE06's vertical levels by 0.4 eV, and formation energies in both HSE06 and r²SCAN by 0.2, apart from two sites in Si₃N₄. Where we compared them, HSE06's gaps of such cells lay from about 1.5 eV under measured ones (SiO₂ and AlN) to about 1 over (Nb₂O₅), so whether a level near an edge is in a real film's gap isn't settled.", "check_against_measurements": "In HSE06, eleven vertical levels in amorphous oxides were 0.9 eV from measured absorption, photoemission and detrapping energies (root mean square), which misses our bar of 0.6, though an absorption also has the attraction that these leave out. The error in a change was 1.2 eV, against 2.1 for predicting none. HSE06's thermodynamic levels in two silicate glasses failed against redox potentials in melts: under 80% of pairs were in order, and changes were worse than predicting none. A melt compensates each charge and these cells don't, and the errors follow the defect's charge, by about 1 eV for each unit.", "definitions": "A level is the Fermi level at which two relaxed charges are equal in energy, whatever barrier lies between them. A vertical level keeps the atoms of its first charge, and has no attraction between electron and hole. Each method's edges are its own highest filled and lowest empty levels of the same cell with nothing added. They can be tail states, and they and the film's own traps can lie on the miscoordinated atoms that a fast quench leaves. U is the level at which a charge gains an electron less that at which it loses one. It is given only at sites where every carrier is on or beside the defect, so its mean needn't be the difference of the mean levels. A carrier counts as spread if under about half of it lies in a sphere of 15 atoms' volume. So small a cell can't hold a shallow, hydrogen-like state. A state with no unpaired electron is spin-restricted. Each method has its own state of each charge, which is the lowest that it found, except that one with a spread carrier has to be 0.7 eV lower to count, and one with a carrier trapped elsewhere 0.5 eV. Charges that weren't tried can be lower, as the film itself can trap further carriers. A bond is any contact within 0.45 Å of the covalent radii's sum that no third atom bridges at over 80°. Formation energies have the Fermi level at the method's own valence edge, and exchange atoms with Cl₂ molecules and O₂ molecules. They leave out what the glass itself gained, where undoing the defect shows a gain.", "charges_tried": ["+1", "0", "−1"], "sites": 6, "levels": [{"charges": "+1/0", "above_valence_edge_in_hse06_ev": {"mean": 4.59, "standard_deviation": 0.4, "sites": 6}, "below_conduction_edge_in_hse06_ev": {"mean": 0.61, "standard_deviation": 0.37, "sites": 6}, "above_valence_edge_by_site_in_hse06_ev": [4.33, 4.95, 5.2, 4.39, 4.2, 4.47], "above_valence_edge_where_all_carriers_are_on_or_beside_the_defect_in_hse06_ev": {"mean": 5.08, "standard_deviation": 0.18, "sites": 2}, "above_valence_edge_in_r2scan_ev": {"mean": 3.77, "standard_deviation": 0.4, "sites": 6}, "notes_on_hse06": ["At 4 of the 6 sites a carrier lies mainly on the film's atoms beyond the defect's first neighbours at charge 0, in a trap that the film has anyway or that the defect made.", "At 2 of the 6 sites the spin changes on the atoms beside the Cl, and hardly on the Cl itself."]}, {"charges": "0/−1", "above_valence_edge_in_hse06_ev": {"mean": 4.62, "standard_deviation": 0.24, "sites": 6}, "below_conduction_edge_in_hse06_ev": {"mean": 0.57, "standard_deviation": 0.28, "sites": 6}, "above_valence_edge_by_site_in_hse06_ev": [4.33, 4.62, 5.03, 4.58, 4.49, 4.69], "above_valence_edge_where_all_carriers_are_on_or_beside_the_defect_in_hse06_ev": {"mean": 5.03, "sites": 1}, "above_valence_edge_in_r2scan_ev": {"mean": 3.84, "standard_deviation": 0.19, "sites": 6}, "notes_on_hse06": ["At 3 of the 6 sites a carrier lies mainly on the film's atoms beyond the defect's first neighbours at charge 0 and −1, in a trap that the film has anyway or that the defect made.", "At 1 of the 6 sites a carrier lies mainly on the film's atoms beyond the defect's first neighbours at charge −1, in a trap that the film has anyway or that the defect made.", "At 1 of the 6 sites the spin changes on the atoms beside the Cl, and hardly on the Cl itself.", "At 1 of the 6 sites a carrier lies mainly on the film's atoms beyond the defect's first neighbours at charge 0, in a trap that the film has anyway or that the defect made."]}, {"charges": "+1/−1", "above_valence_edge_in_hse06_ev": {"mean": 4.61, "standard_deviation": 0.3, "sites": 6}, "below_conduction_edge_in_hse06_ev": {"mean": 0.59, "standard_deviation": 0.3, "sites": 6}, "above_valence_edge_by_site_in_hse06_ev": [4.33, 4.79, 5.12, 4.48, 4.34, 4.58], "above_valence_edge_where_all_carriers_are_on_or_beside_the_defect_in_hse06_ev": {"mean": 4.85, "standard_deviation": 0.38, "sites": 2}, "above_valence_edge_in_r2scan_ev": {"mean": 3.8, "standard_deviation": 0.28, "sites": 6}, "notes_on_hse06": ["At 4 of the 6 sites a carrier lies mainly on the film's atoms beyond the defect's first neighbours at charge −1, in a trap that the film has anyway or that the defect made."]}], "vertical_levels": [{"from_charge": "0", "to_charge": "+1", "above_valence_edge_in_hse06_ev": {"mean": 3.4, "standard_deviation": 0.25, "sites": 2}, "below_conduction_edge_in_hse06_ev": {"mean": 1.86, "standard_deviation": 0.3, "sites": 2}, "above_valence_edge_by_site_in_hse06_ev": [null, 3.57, 3.22, null, null, null], "notes_on_hse06": ["At 4 of the 6 sites there is no value, as a carrier lay away from the defect, the orbital nearest the gap wasn't the defect's, the changed state wasn't found on it, or a calculation failed. The mean leaves such sites out."]}, {"from_charge": "−1", "to_charge": "0", "above_valence_edge_in_hse06_ev": {"mean": 3.81, "sites": 1}, "below_conduction_edge_in_hse06_ev": {"mean": 1.29, "sites": 1}, "above_valence_edge_by_site_in_hse06_ev": [null, null, null, null, null, 3.81], "notes_on_hse06": ["At 5 of the 6 sites there is no value, as a carrier lay away from the defect, the orbital nearest the gap wasn't the defect's, the changed state wasn't found on it, or a calculation failed. The mean leaves such sites out."]}], "u_by_charge_in_hse06_ev": {"0": {"mean": -0.18, "sites": 1}}, "states_in_hse06": [{"charge": "+1", "sites_where_it_is_the_lowest_of_the_charges_tried_somewhere_in_the_gap": 6, "sites_by_unpaired_electrons": {"0": 6}, "bonds_of_the_added_Cl": {"Y": {"mean_number": 4.3, "mean_length_angstrom": 2.76}}, "formation_energy_in_hse06_ev": {"mean": -0.91, "standard_deviation": 0.63, "sites": 6}, "formation_energy_in_r2scan_ev": {"mean": -0.14, "standard_deviation": 0.69, "sites": 6}}, {"charge": "0", "sites_by_where_its_carriers_lie": {"some trapped elsewhere in the film": 4, "on or beside the defect": 2}, "sites_where_it_is_the_lowest_of_the_charges_tried_somewhere_in_the_gap": 3, "sites_by_unpaired_electrons": {"1": 6}, "sites_by_element_with_most_spin": {"Y": 6}, "the_guests_spin_and_bonds_are_of": "the 2 of these sites with no carrier elsewhere", "spin_on_the_added_Cl_where_the_state_has_unpaired_electrons": {"mean": 0.06, "standard_deviation": 0.03, "sites": 2}, "bonds_of_the_added_Cl": {"Y": {"mean_number": 5.0, "mean_length_angstrom": 2.85}}, "formation_energy_in_hse06_ev": {"mean": 3.68, "standard_deviation": 0.73, "sites": 6}, "formation_energy_in_r2scan_ev": {"mean": 3.63, "standard_deviation": 0.82, "sites": 6}}, {"charge": "−1", "sites_by_where_its_carriers_lie": {"some trapped elsewhere in the film": 4, "on or beside the defect": 2}, "sites_where_it_is_the_lowest_of_the_charges_tried_somewhere_in_the_gap": 6, "sites_by_unpaired_electrons": {"0": 6}, "the_guests_spin_and_bonds_are_of": "the 2 of these sites with no carrier elsewhere", "bonds_of_the_added_Cl": {"Y": {"mean_number": 5.0, "mean_length_angstrom": 2.86}}, "formation_energy_in_hse06_ev": {"mean": 8.31, "standard_deviation": 0.8, "sites": 6}, "formation_energy_in_r2scan_ev": {"mean": 7.47, "standard_deviation": 0.86, "sites": 6}}], "film": {"cells": 6, "atoms_in_a_cell": {"O": 63, "Y": 42}, "atoms_of_all_its_cells_by_number_of_bonds_in_r2scan": {"O": {"3": 35, "4": 296, "5": 45, "6": 2}, "Y": {"5": 39, "6": 160, "7": 53}}, "density_in_r2scan_rvv10_g_per_cm3": 5.09, "static_dielectric_constant_in_r2scan": 17.94, "electronic_dielectric_constant_in_r2scan": 3.91, "gap_in_hse06_ev": 5.2, "gap_in_r2scan_ev": 4.19, "cells_found_to_trap_one_hole_stably_with_nothing_added_in_hse06": "6 of 6", "level_of_that_hole_above_valence_edge_in_hse06_ev": {"mean": 0.88, "standard_deviation": 0.12, "sites": 6}, "cells_found_to_trap_one_electron_stably_with_nothing_added_in_hse06": "6 of 6", "level_of_that_electron_above_valence_edge_in_hse06_ev": {"mean": 4.74, "standard_deviation": 0.13, "sites": 6}}, "run_times": ["a batch of r²SCAN relaxations in our DFT code, 91 runs (105 atoms): 16 to 1,290 s each on 16 vCPUs (AMD EPYC, Intel Xeon).", "a batch of r²SCAN single points in our DFT code, 6 runs (105 atoms): 10 to 14 s each on 16 vCPUs (AMD EPYC).", "a batch of HSE06 relaxations in our DFT code, 32 runs (2 to 105 atoms): 10 to 1,796 s each on 16 vCPUs (AMD EPYC, Intel Xeon).", "a batch of HSE06 single points in our DFT code, 9 runs (105 atoms): 34 to 327 s each on 16 vCPUs (AMD EPYC)."]}